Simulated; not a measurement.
{"guest": "Sc", "face": "Ir(111)", "about": "Sc in place of Ir, from the face inwards. That bears on whether it gathers at the face of a growing film of Ir, or is buried in it. The face was cut from the crystal with a = 3.86 Å.", "method": "Plane-wave PAW DFT in VASP 6.6.1, with its usual datasets at 450 eV. rev-vdW-DF2 made the structures, from the proposals of the learned potential PET-MAD. RPBE, BEEF-vdW and r²SCAN+rVV10 are single points on those, with all lengths scaled to each one's own lattice. The face is an ideal one, in a small cell with no other defect, and energies are electronic unless they say otherwise. The slab is Ir54, 11.1 Å thick with its lowest 18 atoms held, in a cell of 0.58 nm² by 24.6 Å. Its k-mesh is 3×3 for structures and 4×4 shifted for energies, which are extrapolated from a Gaussian smearing of 0.2 eV, and have a dipole correction. The slab's runs have no spin, and each state was tested for a magnet from one start in rev-vdW-DF2. Against rev-vdW-DF2's, lengths are +0.7% in RPBE, +0.6% in BEEF-vdW, -0.4% in r²SCAN+rVV10. The guest is counted from solid Sc, and the atom that it replaces from solid Ir.", "search": "One Ir atom was replaced in each of 3 of its planes. At each site, PET-MAD relaxed 32 starts up to 1.5 Å off the site, and DFT the lowest one or two that stayed within 2.4 Å of it and left the other atoms on theirs. Any structure in which whole planes of the film had slid was set aside, even if lower, since these values are for the unfaulted film. The guest may be lower between the atoms, on top of the face, or where a neighbour has filled the site, none of which is sought here, and nor is any barrier.", "known_errors": ["Our check against measurements, mostly quoted ones, had only lone atoms in pure metals, with no halogen and only two on a lattice site. It added the interstitials' zero-point energies. For the deepest H's energy against the enthalpy of solution in the bulk, in 14 cases (H), rev-vdW-DF2 was off by a mean 0.11 eV (24% of their mean size), and by 21% in the changes between them, which met our mark. The first figure is 42% in RPBE, 52% in BEEF-vdW and 23% in r²SCAN+rVV10. For the face's state against the deepest, beside the enthalpy of segregation, in 15 cases (C, S, Si and H), rev-vdW-DF2 was off by a mean 0.29 eV (23% of their mean size), and by 56% in the changes between them, which missed our mark. The first figure is 25% in RPBE, 25% in BEEF-vdW and 30% in r²SCAN+rVV10. Those on a lattice site were off by 0.70 eV (50%) and 0.75 eV (79%), against measurements that we had marked beforehand as weak.", "In random samples, the differences between a case's states and tops moved by a mean 0.01 eV (1% of their mean size) and at most 0.10 eV, in 174 cases, with two more k-points each way in rev-vdW-DF2. Lone atoms' formation energies then moved by a mean 0.01 eV (1% of their mean size) and at most 0.14 eV, in 171 cases. The Bader charges' grid wasn't tested.", "Our DFT code, a second code with its own datasets, differed on the energies between states and tops by a mean 0.02 eV (1% of their mean size) and at most 0.14 eV, in 122 cases, and in r²SCAN+rVV10 by a mean 0.02 eV (1% of their mean size) and at most 0.15 eV, in 122 cases. It didn't repeat the formation energies.", "On lattice sites, a larger slab moved those differences in rev-vdW-DF2 by a mean 0.11 eV (13% of their mean size) and at most 0.53 eV, in 18 cases, and the formation energies by a mean 0.09 eV (5% of their mean size) and at most 0.59 eV, in 20 cases.", "Between the atoms, a larger slab moved those differences in rev-vdW-DF2 by a mean 0.08 eV (4% of their mean size) and at most 0.37 eV, in 9 cases, and the formation energies by a mean 0.05 eV (4% of their mean size) and at most 0.20 eV, in 9 cases.", "With three times the starts, on the same potential, 1 of 119 states and 1 of 15 tops were new or over 0.05 eV lower."], "sites": [{"site_under_the_outermost_atoms_Å": 0.0, "the_guest_lies": "in the site", "formation_energy_eV": {"rev-vdW-DF2": -2.82, "RPBE": -2.56, "BEEF-vdW": -2.66, "r²SCAN+rVV10": -2.99, "range": "0.43 eV, 16% of their mean size", "signs": "agree"}, "energy_over_that_at_4.4_Å_eV": {"rev-vdW-DF2": -0.71, "RPBE": -0.65, "BEEF-vdW": -0.59, "r²SCAN+rVV10": -0.75, "range": "0.16 eV, 24% of their mean size", "signs": "agree"}, "in_rev-vdW-DF2": {"move_off_the_site_Å": 0.41, "height_over_the_clean_face's_outermost_atoms_Å": 0.41, "nearest_neighbours_Å": {"Ir": [2.79, 2.79, 2.79, 2.79, 2.79, 2.79, 2.99, 2.99, 2.99]}, "bader_charge_e": 1.53, "largest_move_of_a_film_atom_Å": 0.05, "it_and_its_neighbours_Å": "Sc 0.00 0.00 0.41; Ir 1.37 2.40 -0.01; Ir 2.76 -0.02 -0.01; Ir -1.39 -2.38 -0.01; Ir -2.76 -0.02 -0.01; Ir 1.39 -2.38 -0.01; Ir -1.37 2.40 -0.01; Ir -1.34 0.78 -2.14; Ir 0.00 -1.55 -2.14; Ir 1.35 0.78 -2.14"}}, {"site_under_the_outermost_atoms_Å": 2.2, "the_guest_lies": "in the site", "formation_energy_eV": {"rev-vdW-DF2": -2.75, "RPBE": -2.55, "BEEF-vdW": -2.71, "r²SCAN+rVV10": -2.96, "range": "0.41 eV, 15% of their mean size", "signs": "agree"}, "energy_over_that_at_4.4_Å_eV": {"rev-vdW-DF2": -0.63, "RPBE": -0.64, "BEEF-vdW": -0.64, "r²SCAN+rVV10": -0.73, "range": "0.10 eV, 15% of their mean size", "signs": "agree"}, "in_rev-vdW-DF2": {"move_off_the_site_Å": 0.08, "height_over_the_clean_face's_outermost_atoms_Å": -2.1, "nearest_neighbours_Å": {"Ir": [2.7, 2.7, 2.7, 2.72, 2.72, 2.72, 2.72, 2.72, 2.72, 2.8, 2.8, 2.8]}, "bader_charge_e": 1.47, "largest_move_of_a_film_atom_Å": 0.07, "it_and_its_neighbours_Å": "Sc 0.00 0.00 -2.10; Ir 0.00 1.61 0.06; Ir -1.40 -0.81 0.06; Ir 1.40 -0.81 0.06; Ir -1.36 -2.35 -2.18; Ir 1.36 -2.35 -2.18; Ir 2.71 0.00 -2.18; Ir -2.71 0.00 -2.18; Ir 1.36 2.35 -2.18; Ir -1.36 2.35 -2.18; Ir 0.00 -1.58 -4.41; Ir 1.37 0.79 -4.41; Ir -1.37 0.79 -4.41"}}, {"site_under_the_outermost_atoms_Å": 4.4, "the_guest_lies": "in the site", "formation_energy_eV": {"rev-vdW-DF2": -2.12, "RPBE": -1.91, "BEEF-vdW": -2.07, "r²SCAN+rVV10": -2.24, "range": "0.33 eV, 16% of their mean size", "signs": "agree"}, "in_rev-vdW-DF2": {"move_off_the_site_Å": 0.02, "height_over_the_clean_face's_outermost_atoms_Å": -4.38, "nearest_neighbours_Å": {"Ir": [2.72, 2.72, 2.72, 2.72, 2.72, 2.72, 2.76, 2.76, 2.76, 2.76, 2.76, 2.76]}, "bader_charge_e": 1.46, "largest_move_of_a_film_atom_Å": 0.07, "it_and_its_neighbours_Å": "Sc 0.00 0.00 -4.38; Ir -1.36 2.36 -4.38; Ir 1.36 -2.35 -4.38; Ir 1.36 2.36 -4.38; Ir -1.36 -2.35 -4.38; Ir -2.72 0.00 -4.38; Ir 2.72 0.00 -4.38; Ir 1.37 -0.79 -2.12; Ir 0.00 1.58 -2.12; Ir -1.37 -0.79 -2.12; Ir 0.00 -1.58 -6.64; Ir -1.37 0.79 -6.64; Ir 1.37 0.79 -6.64"}}], "run_times": ["rev-vdW-DF2 single points on a crystal at several volumes in VASP, 2 runs (1 to 2 atoms): 359 to 442 s each on 16 vCPUs (AMD EPYC).", "RPBE single points on a crystal at several volumes in VASP, 2 runs (1 to 2 atoms): 35 to 56 s each on 16 vCPUs (AMD EPYC).", "BEEF-vdW single points on a crystal at several volumes in VASP, 2 runs (1 to 2 atoms): 226 to 589 s each on 16 vCPUs (AMD EPYC, Intel Xeon).", "r²SCAN+rVV10 single points on a crystal at several volumes in VASP, 2 runs (1 to 2 atoms): 80 to 231 s each on 16 vCPUs (AMD EPYC).", "a search with the learned potential PET-MAD, 4 runs (54 atoms): 40 to 49 s each on 16 vCPUs (AMD EPYC, Intel Xeon).", "rev-vdW-DF2 relaxation of a slab in VASP, with the learned potential PET-MAD choosing the steps, 5 runs (54 atoms): 878 to 1,650 s each on 16 vCPUs (AMD EPYC).", "rev-vdW-DF2 single point on a slab in VASP, with Bader's charges by critic2, 4 runs (54 atoms): 440 to 691 s each on 16 vCPUs (AMD EPYC, Intel Xeon).", "RPBE, BEEF-vdW and r²SCAN+rVV10 single points on a slab in VASP, 4 runs (54 atoms): 1,886 to 3,239 s each on 16 vCPUs (AMD EPYC, Intel Xeon).", "rev-vdW-DF2 test for spin in VASP, 4 runs (54 atoms): 1,198 to 1,963 s each on 16 vCPUs (AMD EPYC, Intel Xeon)."]}